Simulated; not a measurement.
{"formula": "KMgZnBr5", "space_group": "C2/c", "property": "band gap", "method": {"name": "HSE06, without phonons or spin–orbit coupling, but for the values that name the coupling", "program": "dft"}, "notes": ["The change that spin–orbit coupling makes to the gap is from HSE06 made self-consistent with it."], "structure": {"cell": {"a": 8.996, "b": 11.885, "c": 9.555, "beta": 112.12}, "sites": [["K", "4e", 0, 0.3493, 0.25], ["Mg", "4a", 0, 0, 0], ["Zn", "4e", 0, 0.6857, 0.25], ["Br", "4e", 0, 0.0779, 0.25], ["Br", "8f", 0.1213, 0.2041, 0.6115], ["Br", "8f", 0.1885, 0.4296, 0.9468]], "relaxed_in": "r²SCAN+rVV10", "starting_structure": "a calculated one from the Alexandria database"}, "values": {"band_gap_eV": 4.77, "gap_type": "direct", "valence_top_at": "Γ", "conduction_bottom_at": "Γ", "least_direct_gap_eV": 4.77, "band_gap_with_spin_orbit_eV": 4.64, "least_direct_gap_with_spin_orbit_eV": 4.64}, "ground_state": {"method": "r²SCAN+rVV10", "program": "dft", "energy_above_hull_meV_per_atom": 26, "band_gap_eV": 4.15, "magnetic_order": "none"}, "notes_on_the_results": {"on_the_method": {"known_error": "In our tests on ten ionic halides to which it gave 4 to 6 eV, HSE06 was 1.1 to 2.6 eV narrower than the measured band gap."}}, "run_times": {"this_property": ["HSE06 single point with band energies, 2 runs (16 atoms, bands at 4 k-points): 22 s (12 k-points) and 28 s (18 k-points) on 16 vCPUs (Intel Xeon).", "r²SCAN+SOC single point with band energies (16 atoms, 16 k-points, with a search for the band edges over many further k-points): 17 s on 16 vCPUs (Intel Xeon).", "HSE06+SOC single point (16 atoms, 12 k-points): 93 s on 16 vCPUs (Intel Xeon).", "r²SCAN single point (16 atoms, 3×3×3 k-mesh): 13 s on 4 vCPUs (Intel Xeon).", "r²SCAN single point (16 atoms, 96 k-points): 8 s on 16 vCPUs (Intel Xeon).", "r²SCAN single point with band energies (16 atoms, 3×3×3 k-mesh, bands at 55 k-points): 11 s on 16 vCPUs (Intel Xeon).", "r²SCAN single point with band energies (16 atoms, 3×3×3 k-mesh, bands at 5 k-points): 18 s on 4 vCPUs (Intel Xeon).", "Together these used 50 vCPU-minutes."]}}